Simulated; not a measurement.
{"formula": "Fe2SiO4", "space_group": "Pnma", "property": "the elastic constants, and the bulk, shear and Young's moduli", "method": {"name": "small strains, starting from the crystal as relaxed in PBE+U (U = 3.5 eV on Fe)", "program": "our DFT code", "run_in": "PBE+U", "as_run": ["Our DFT code strained the relaxed crystal, in PBE+U."], "in_general": "The cell is strained slightly along each independent direction, its atoms are relaxed, and the elastic constants are read from the stresses, in the ground state's own method and magnetic order. The moduli are Hill's means for a dense polycrystal at 0 K. They say how a perfect crystal gives at first, and nothing of when it yields or breaks. Our DFT code, VASP or ABINIT gives the forces and stresses, and our own scripts fit the constants to them. Outside our DFT code they also relax the atoms, and they correct VASP's stress for its cutoff."}, "notes": ["Our DFT code strained the relaxed crystal, in PBE+U."], "caution": "Some of these results are doubtful; see the notes after them.", "values": {"bulk_modulus_in_GPa": 119, "shear_modulus_in_GPa": 32, "Young's_modulus_in_GPa": 88}, "structure": {"cell": {"a": 10.674, "b": 6.162, "c": 4.883}, "sites": [["Fe", "4a", 0, 0, 0], ["Fe", "4c", 0.2194, 0.25, 0.4852], ["Si", "4c", 0.4027, 0.25, 0.9299], ["O", "4c", 0.0456, 0.25, 0.71], ["O", "4c", 0.4081, 0.25, 0.2662], ["O", "8d", 0.1658, 0.5363, 0.2909]], "relaxed_in": "PBE+U (U = 3.5 eV on Fe)", "starting_structure": "a measured one from the Crystallography Open Database"}, "notes_on_the_results": {"notes": ["Elastic constants in GPa (atoms relaxed under strains of about 1%, x along a and y in the plane of a and b): C₁₁ = 150, C₁₂ = 83.9, C₁₃ = 77.8, C₂₂ = 220, C₂₃ = 83.2, C₃₃ = 234, C₄₄ = 25.9, C₅₅ = 48.0, C₆₆ = 8.4.", "A polycrystal, by Hill's mean: bulk modulus 119 GPa, shear modulus 31.9 GPa, Young's modulus 87.8 GPa, Poisson's ratio 0.38. The crystal is so anisotropic that the mean is only a rough guide, since Reuss's and Voigt's bounds put the shear modulus between 23.3 and 40.4 GPa."]}, "run_times": {"this_calculation": ["Our DFT code, PBE+U relaxation in a fixed cell for the elastic constants, 7 runs (28 atoms, 60 k-points, spin-polarised): from 66 s (5 steps) to 8.1 min (8 steps) on 16 vCPUs, summing to 33 min."]}}